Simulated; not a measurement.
{"formula": "InAl3P4", "space_group": "P-43m", "property": "thermal expansion", "method": {"name": "the quasi-harmonic approximation to first order (Grüneisen's relation), by finite displacements in r²SCAN", "program": "The DFT code for the forces and stresses, with our own scripts for the phonons and their sums", "known_error": "In our test of r²SCAN on 31 insulators without moments, mostly simple and all bonded in three dimensions, the mean coefficient near 300 K was typically 9% from the measured one, and nine in ten were within 20%."}, "notes": ["The phonons are frozen waves at 5 special wavevectors, in supercells of up to 32 atoms, with the crystal pulled and pushed by up to 0.8%.", "The modes and the stiffness are kept as at 0 K, so above 300 K a real crystal's coefficient usually rises further than these do.", "The full quasi-harmonic approximation, which lets the crystal soften as it swells and here, as a simplification, takes each frequency as a straight line in the strain, tends to overshoot in insulators.", "The listed modes are at the volume of 0 K, and their Grüneisen parameters are for pressure from all sides. A single mode's is less sure than a group's, above all at a low frequency.", "Left out are defects, melting and other changes of phase, and any anharmonicity beyond the modes' shift with strain.", "A mean coefficient is over the directions, and at one temperature unless a range is named. The bulk moduli are Reuss's bound. Those at 0 and 300 K are the static lattice's at those temperatures' volumes, so they have only the softening that comes from swelling. The modes are grouped by frequency, and their Grüneisen parameters are weighted by heat capacity. Those, the thermal pressures and any compliances are at the volume of 0 K with zero-point motion, and the mean coefficient is the thermal pressure over three times the modulus there.", "Wavevectors q are in the reciprocal axes of the conventional cell.", "The remaining notes are on the crystal's structure and ground state.", "The gap in r²SCAN is typically 20 to 30% too narrow, by our tests."], "values": {"mean_linear_expansion_at_300_K_1e-6_per_K": 3.9, "mean_linear_expansion_by_temperature_1e-6_per_K": {"100 K": 0.3, "200 K": 2.7, "300 K": 3.9, "400 K": 4.5, "500 K": 4.8, "700 K": 5.1, "1000 K": 5.2, "1300 K": 5.3}, "mean_linear_expansion_from_300_to_1000_K_1e-6_per_K": 4.9, "fully_quasi_harmonic_expansion_at_300_K_1e-6_per_K": 4.0, "mean_gruneisen_parameter_at_300_K": 0.61, "mean_frequency_by_third_of_the_modes_cm-1": {"lowest": 122, "middle": 305, "highest": 413}, "gruneisen_parameter_by_third_of_the_modes": {"lowest": -0.3, "middle": 1.0, "highest": 1.5}, "part_of_mean_expansion_by_third_of_the_modes_1e-6_per_K": {"lowest": -0.8, "middle": 2.1, "highest": 2.7}, "thermal_pressure_at_300_K_MPa_per_K": 0.98, "zero_point_swelling_percent_of_volume": 0.48, "volume_at_300_K_Å3_per_atom": 21.86, "density_at_300_K_g_per_cm3": 3.04, "static_bulk_modulus_GPa": 85, "bulk_modulus_at_0_K_GPa": 83, "bulk_modulus_at_300_K_GPa": 83, "heat_capacity_at_constant_pressure_at_300_K_J_per_K_mol_atoms": 21.1, "specific_heat_at_300_K_J_per_g_K": 0.528, "calculated_wavevectors": [{"at": "q = (1/4, 0, 0)", "percent_of_zone": 12.5, "modes_as_cm-1_and_gruneisen_parameter": [[58, -0.1], [58, -0.1], [84, 0.5], [113, -0.7], [113, -0.7], [128, 0.0], [169, -0.7], [169, -0.7], [171, -0.68], [282, 0.97], [303, 0.95], [303, 0.95], [328, 1.22], [334, 1.25], [359, 1.06], [385, 1.41], [385, 1.41], [396, 1.58], [396, 1.58], [401, 1.66], [418, 1.48], [418, 1.48], [427, 1.26], [469, 1.09]]}, {"at": "q = (1/4, 1/4, 0)", "percent_of_zone": 25.0, "modes_as_cm-1_and_gruneisen_parameter": [[60, -0.5], [78, 0.0], [98, 0.1], [114, -0.8], [130, -0.3], [158, 0.5], [158, -0.7], [172, -0.5], [193, -0.23], [267, 0.98], [280, 0.95], [296, 0.96], [328, 1.25], [329, 1.2], [360, 1.02], [378, 1.39], [391, 1.65], [396, 1.48], [397, 1.68], [411, 1.42], [414, 1.25], [421, 1.53], [425, 1.45], [458, 1.14]]}, {"at": "q = (1/2, 1/4, 0)", "percent_of_zone": 25.0, "modes_as_cm-1_and_gruneisen_parameter": [[84, -0.2], [87, -0.3], [100, 0.2], [129, -0.4], [142, -0.3], [154, -0.4], [176, -0.15], [194, -0.12], [214, 0.67], [226, 0.91], [273, 0.97], [283, 0.94], [324, 1.2], [329, 1.21], [363, 1.02], [374, 1.4], [383, 1.4], [397, 1.6], [401, 1.58], [407, 1.51], [413, 1.58], [420, 1.5], [439, 1.37], [447, 1.11]]}, {"at": "q = (1/2, 1/4, 1/4)", "percent_of_zone": 25.0, "modes_as_cm-1_and_gruneisen_parameter": [[76, -0.7], [86, -0.3], [96, 0.1], [116, -0.8], [135, -0.4], [142, -0.6], [152, -0.1], [182, -0.14], [240, 0.73], [246, 0.83], [268, 0.84], [292, 0.84], [330, 1.2], [336, 1.16], [359, 1.01], [380, 1.49], [383, 1.43], [401, 1.55], [403, 1.56], [408, 1.5], [410, 1.5], [425, 1.53], [432, 1.37], [436, 1.18]]}, {"at": "q = (1/2, 1/2, 1/4)", "percent_of_zone": 12.5, "modes_as_cm-1_and_gruneisen_parameter": [[78, -0.7], [78, -0.7], [89, -0.2], [116, -1.0], [121, -0.9], [143, -0.3], [143, -0.3], [143, -0.3], [264, 0.72], [264, 0.72], [266, 0.76], [302, 0.77], [336, 1.17], [336, 1.17], [357, 1.06], [386, 1.43], [396, 1.45], [396, 1.45], [402, 1.51], [405, 1.5], [417, 1.36], [417, 1.36], [419, 1.6], [432, 1.43]]}]}, "structure": {"cell": {"a": 5.58}, "sites": [["In", "1a", 0, 0, 0], ["Al", "3c", 0, 0.5, 0.5], ["P", "4e", 0.261, 0.261, 0.261]], "relaxed_in": "r²SCAN", "starting_structure": "an ordered model of a disordered alloy, made by putting other elements into a structure from the Materials Project or the Crystallography Open Database and relaxing it with the learned potential PET-OMat"}, "ground_state": {"method": "r²SCAN", "program": "dft", "energy_above_hull_meV_per_atom": 12, "magnetic_order": "none"}, "notes_on_the_results": {"notes": ["As a check, a set that samples the zone more coarsely (2 special wavevectors, in supercells of up to 32 atoms) gives a mean coefficient of 3.9 × 10⁻⁶/K and a mean Grüneisen parameter of 0.61. Both sets were chosen by the learned potentials PET-OMAD and PET-MAD, which give 3.1 and 5.2 × 10⁻⁶/K for the mean coefficient, on structures that the potentials relaxed and DFT didn't.", "In the coarser set of wavevectors, the Grüneisen parameters of the groups of modes differ by up to 0.02, and their mean frequencies by up to 1%.", "Modes with a negative Grüneisen parameter cancel 19% of what the rest adds to the mean coefficient. In the coarser set that share is 19%.", "In DFT the crystal has no imaginary mode at the wavevectors that were calculated for these numbers, near the volume that zero-point motion gives it. It is stable throughout the zone in the learned potentials PET-OMAD, PET-MAD and PET-OMat, on structures that the potentials relaxed and DFT didn't.", "A separate calculation of its harmonic spectrum, by frozen waves, found no imaginary mode at its own wavevectors."]}, "run_times": {"this_property": ["The learned potential PET-OMAD, relaxation, and quasi-harmonic phonons in supercells (8-atom unit cell): 50 s on 4 vCPUs (Intel Xeon).", "The learned potential PET-MAD, relaxation, and quasi-harmonic phonons in supercells (8-atom unit cell): 2.3 min on 4 vCPUs (AMD EPYC).", "The learned potential PET-OMat, relaxation, and quasi-harmonic phonons in supercells (8-atom unit cell): 72 s on 4 vCPUs (Intel Xeon).", "r²SCAN single point, 8 runs (8 atoms, 128 k-points): 6 to 11 s each on 4 vCPUs, summing to 72 s.", "r²SCAN single point, 56 runs (32 atoms): from 11 s (36 k-points) to 34 s (48 k-points) on 16 vCPUs (AMD EPYC), summing to 17 min.", "Together these used 4.9 vCPU-hours."]}}